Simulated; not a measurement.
{"property": "formation energy and charge levels of a defect in a 2D semiconductor or insulator", "host": "monolayer SnO (litharge type)", "formula": "SnO", "defect": "Sn on a site of O", "symbol": "Sn_O", "series": ["Atoms on a site of O, in monolayer SnO, with what is put in changing", "Monolayers with Sn on the site of an anion, with the host changing"], "method": "Plane-wave PAW DFT in our DFT code, on a free-standing monolayer that repeats only in its plane, with no symmetry and no vibrations. r²SCAN+rVV10 made 89 rough relaxations in a cell of 64 sites at one k-point, from different sites, remade bonds, random moves and net spins, and from the lowest neutral shapes among 120 relaxations in the learned potential PET-MAD and in another. r²SCAN+rVV10 relaxed the lowest few at each charge in the main cell of 100 sites at Γ, and HSE06, which has no dispersion here, relaxed the lowest few of those, and each charge's shape at the next. r²SCAN+rVV10 also tried HSE06's lowest. rev-vdW-DF2 relaxed only r²SCAN+rVV10's lowest, or failing that HSE06's. Each of these three functionals has its own lattice, which is held. Forces were brought under 0.025 eV/Å. The charges from −2 to +2 were tried. The screened hybrid is a single point on HSE06's structure. It is r²SCAN with a share of exact exchange that follows the sheet's calculated screening, from 21% at short range to 100% at long range. Spin–orbit coupling is only in the values that name it, which are single points with any moment along the normal. Each listed charge's lowest state in the main cell was tested by our DFT code's search for lower electronic states. A charged cell is corrected to a lone defect by our own form of the dielectric-slab correction (after Komsa and others, Phys. Rev. X 4, 031044), with r²SCAN+rVV10's static polarisabilities and the far atoms' potentials.", "lab_check_and_known_error": "This kind missed its lab check for levels, sites and ionisation energies, and passed it for the type of doping. The levels were measured by tunnelling in Mo and W dichalcogenides on substrates, while these sheets are free, and are themselves uncertain by 0.1 to 0.35 eV. With spin–orbit shifts added, HSE06's one-electron levels missed 21 measured depths by 0.30 eV on average (14% of the gap, against a mark of 10%), mostly by being shallower, and ordered 87% of clearly different pairs rightly. Its charge transition levels missed 12 by 0.29 eV (15%), the screened hybrid's by 0.27 (14%), and both ordered only 55% rightly. HSE06 had the measured type of doping in 24 of 26 cases, and the site, shape or spin in 10 of 14, some of them measured on thicker crystals, and two hosts' ionisation energies missed by 3% on average. Before doubtful measurements were set aside those were 25 of 29, 10 of 15 and, for three hosts, 6%. No formation energy was checked against a measurement. In r²SCAN+rVV10, and mostly in Mo and W dichalcogenides, a cell about twice as large moved formation energies and levels by 0.02 eV on average (under 1% of the mean energy or gap), though a shallow carrier's can move by 0.2. In that functional VASP repeated 49 formation energies to 0.02 eV on average (0.7% of their mean size), and 99 levels to under 0.01 eV (0.3% of the gap). In 59 cases from across this kind, a search with three times the starts found an HSE06 state that was over 0.1 eV lower (4% of a typical gap) at 10 of 195 charges, by up to 0.85 eV, though at none in a Mo or W dichalcogenide.", "definitions": "A defect counts as named while its guests stay near their sites and no other atom leaves its own by most of a bond. Other defects of the same atoms, such as swaps, weren't searched in full. Charge transition levels are thermodynamic, between the lowest shapes and spins found at each charge, and include the weakly screened energy of charging a sheet in vacuum. Of the band gaps, only the screened hybrid's and G₀W₀'s have that energy too, so a level just beyond another method's edge (a negative depth) can be inside a free sheet's gap. The screened hybrid's depths can be a few tenths of an eV too large, as its gap is mostly wider than G₀W₀'s and lacks spin–orbit coupling. A substrate or a dielectric would narrow the gap, and make donors and acceptors shallower. A carrier spreads over the cell if its mean weight on the outer half of the atoms is over 60% of that on all. A charge that is only such a carrier isn't counted, and a method that doesn't hold a charge has no value for its levels. A defect that is positive at mid-gap acts as a donor, and one that is negative as an acceptor, while a neutral one may still be a deep trap. There two charges are given where a level lies within 0.1 eV, and a neutral defect's spread carrier counts as given up. The screening length is 2π times the in-plane polarisability. One-electron levels are Kohn–Sham eigenvalues above that method's valence band, aligned by the far atoms with no charge correction. They're among the ten bands on either side of the last filled one, less those that spread over the cell. Without spin or spin–orbit coupling each holds two electrons. HSE06's solid reservoirs have r²SCAN+rVV10's cells, which are scaled to its own minimum unless they hold layers, chains or molecules. In a limit that is rich in one of the host's elements, the monolayer sets the other's, and no further compound is considered. A method in which the monolayer is unstable against its elements has no such limits. Heights count from the bent sheet, and nearest atoms are in Å from the defect's middle, with z along the normal. Moments are Hirshfeld's. A small v is a vacancy.", "notes": ["The defects' structures include a slight distortion of the whole sheet.", "In HSE06 and r²SCAN+rVV10 neutral Sn_O is metastable, since the same atoms are lower as another defect, which is described at the end. No barrier between them was calculated, and no other neutral value is of that form.", "Sn_O(+2) bends or strains the whole cell, so its energy depends on the cell's size.", "Sn_O(+2) fits the model of its charge poorly, so its correction is less sure.", "The charge +3 wasn't tried, and may be stable too.", "The charge -3 wasn't tried, and may be stable too."], "host_values": {"lattice_constants_Å": {"HSE06": [3.778], "r²SCAN+rVV10": [3.755], "rev-vdW-DF2": [3.815]}, "bonds_in_HSE06_Å": {"Sn–O": [2.22]}, "band_gap_eV": {"HSE06": 3.99, "screened hybrid": 5.62, "r²SCAN+rVV10": 3.42, "rev-vdW-DF2": 3.05, "r²SCAN+rVV10 with spin–orbit coupling": 3.41, "G₀W₀ from r²SCAN, on HSE06's structure": 5.5}, "valence_band_from_the_vacuum_eV": {"HSE06": -6.1, "screened hybrid": -7.05, "r²SCAN+rVV10": -5.85, "rev-vdW-DF2": -5.58, "r²SCAN+rVV10 with spin–orbit coupling": -5.86}, "static_screening_length_in_r²SCAN+rVV10_Å": 35.6, "carriers_trapped_by_the_perfect_sheet": {"about": "In the same cells and methods, the sheet with no defect was searched for a pair of holes or of electrons that traps itself, from joined atoms and broken bonds, and in HSE06 for a single carrier, from a few distortions. A positive depth means that they are lower trapped than in the band, and a negative one that the state is metastable. No barrier to trapping was calculated, and none of this was checked against a measurement.", "states": [{"carriers": "an electron", "structure_in_HSE06": "Of the host's atoms, these have drawn apart: O–Sn from 2.22 to 3.40 Å (×2). The sheet bends by 0.2 Å across the cell. The largest moment is 0.62 μB, on Sn.", "transition": "(0/-1)", "below_the_conduction_band_eV": {"HSE06": 0.28, "screened hybrid": 0.99}}, {"carriers": "two electrons", "structure_in_HSE06": "Of the host's atoms, these have drawn together: Sn–Sn from 3.78 to 2.96 Å. Of the host's atoms, these have drawn apart: O–Sn from 2.22 to 3.37 Å (×2) and O–Sn from 2.22 to 3.41 Å (×2). The sheet bends by 0.2 Å across the cell.", "transition": "(0/-2)", "below_the_conduction_band_eV": {"HSE06": 0.14, "screened hybrid": 0.84, "r²SCAN+rVV10": -0.21}}, {"carriers": "a hole", "structure_in_HSE06": "No bond is made or broken. The largest moment is 0.52 μB, on Sn.", "transition": "(+1/0)", "above_the_valence_band_eV": {"HSE06": 0.01, "screened hybrid": 0.78}}, {"carriers": "two holes", "structure_in_HSE06": "One O lies 0.25 Å from the sheet's middle plane, with 1 O at 1.45 Å and 2 Sn at 2.18 and 2.20 Å. A site of O is empty, and around it Sn–Sn is 3.74, 3.85, 3.89, 4.02, 4.16 and 4.33 Å, against 3.54 and 3.78 Å in the perfect sheet. Of the host's atoms, these have drawn apart: O–Sn from 2.22 to 2.68 Å and O–Sn from 2.22 to 2.90 Å. The sheet bends by 0.3 Å across the cell.", "transition": "(+2/0)", "above_the_valence_band_eV": {"HSE06": -1.02, "screened hybrid": -0.39, "r²SCAN+rVV10": -1.55}}]}, "formation_energy_eV_per_formula_unit": {"HSE06": -2.35, "r²SCAN+rVV10": -2.63, "rev-vdW-DF2": -2.62}}, "formation_energy_when_neutral_eV": {"caution": "Some of these results are doubtful; see the notes after them.", "from α-Sn and O₂ gas": {"HSE06": 5.45, "r²SCAN+rVV10": 5.9, "rev-vdW-DF2": 5.36}, "Sn-rich": {"HSE06": 3.1, "r²SCAN+rVV10": 3.27, "rev-vdW-DF2": 2.73}, "O-rich": {"HSE06": 7.8, "r²SCAN+rVV10": 8.53, "rev-vdW-DF2": 7.98}, "notes_on_the_results": {"caution": ["At the charge 0 the same atoms were 0.3 eV lower as another defect, in HSE06, which isn't counted. The defect bends or strains the whole cell, so its energies depend on the cell's size, and a substrate would change them."]}}, "charge_with_the_Fermi_level_at_mid_gap": {"HSE06": "0", "screened hybrid": "0", "r²SCAN+rVV10": "0", "rev-vdW-DF2": "0"}, "charges_stable_within_the_gap": {"HSE06": [2, 1, 0, -1, -2], "screened hybrid": [2, 1, 0, -1, -2]}, "charge_transition_levels": [{"transition": "(+2/+1)", "caution": "Some of these results are doubtful; see the notes after them.", "from_the_vacuum_eV": {"HSE06": -5.77, "screened hybrid": -5.91, "r²SCAN+rVV10": -5.89, "rev-vdW-DF2": -5.77, "r²SCAN+rVV10 with spin–orbit coupling": -5.91}, "above_the_valence_band_eV": {"HSE06": 0.33, "screened hybrid": 1.15, "r²SCAN+rVV10": -0.04, "rev-vdW-DF2": -0.19, "r²SCAN+rVV10 with spin–orbit coupling": -0.05}, "below_the_conduction_band_eV": {"HSE06": 3.66, "screened hybrid": 4.47, "r²SCAN+rVV10": 3.46, "rev-vdW-DF2": 3.24, "r²SCAN+rVV10 with spin–orbit coupling": 3.46}, "notes_on_the_results": {"caution": ["At the charge +2 the same atoms were 0.9 eV lower as another defect, in r²SCAN+rVV10's rough search, which isn't counted. At the charge +1 the same atoms were 0.2 eV lower as another defect, in r²SCAN+rVV10's rough search, which isn't counted."]}}, {"transition": "(+1/0)", "caution": "Some of these results are doubtful; see the notes after them.", "from_the_vacuum_eV": {"HSE06": -4.76, "screened hybrid": -4.9, "r²SCAN+rVV10": -4.84, "rev-vdW-DF2": -4.73, "r²SCAN+rVV10 with spin–orbit coupling": -4.86}, "above_the_valence_band_eV": {"HSE06": 1.34, "screened hybrid": 2.15, "r²SCAN+rVV10": 1.01, "rev-vdW-DF2": 0.86, "r²SCAN+rVV10 with spin–orbit coupling": 1.0}, "below_the_conduction_band_eV": {"HSE06": 2.65, "screened hybrid": 3.47, "r²SCAN+rVV10": 2.41, "rev-vdW-DF2": 2.19, "r²SCAN+rVV10 with spin–orbit coupling": 2.4}, "notes_on_the_results": {"caution": ["At the charge +1 the same atoms were 0.2 eV lower as another defect, in r²SCAN+rVV10's rough search, which isn't counted. At the charge 0 the same atoms were 0.3 eV lower as another defect, in HSE06, which isn't counted."]}}, {"transition": "(0/-1)", "caution": "Some of these results are doubtful; see the notes after them.", "from_the_vacuum_eV": {"HSE06": -3.68, "screened hybrid": -3.97, "r²SCAN+rVV10": -3.72, "rev-vdW-DF2": -3.48, "r²SCAN+rVV10 with spin–orbit coupling": -3.75}, "above_the_valence_band_eV": {"HSE06": 2.42, "screened hybrid": 3.08, "r²SCAN+rVV10": 2.13, "rev-vdW-DF2": 2.1, "r²SCAN+rVV10 with spin–orbit coupling": 2.11}, "below_the_conduction_band_eV": {"HSE06": 1.57, "screened hybrid": 2.54, "r²SCAN+rVV10": 1.28, "rev-vdW-DF2": 0.95, "r²SCAN+rVV10 with spin–orbit coupling": 1.3}, "notes_on_the_results": {"caution": ["At the charge 0 the same atoms were 0.3 eV lower as another defect, in HSE06, which isn't counted."]}}, {"transition": "(-1/-2)", "from_the_vacuum_eV": {"HSE06": -3.19, "screened hybrid": -3.32, "r²SCAN+rVV10": -3.17, "rev-vdW-DF2": -3.05, "r²SCAN+rVV10 with spin–orbit coupling": -3.18}, "above_the_valence_band_eV": {"HSE06": 2.91, "screened hybrid": 3.74, "r²SCAN+rVV10": 2.69, "rev-vdW-DF2": 2.54, "r²SCAN+rVV10 with spin–orbit coupling": 2.68}, "below_the_conduction_band_eV": {"HSE06": 1.08, "screened hybrid": 1.88, "r²SCAN+rVV10": 0.73, "rev-vdW-DF2": 0.51, "r²SCAN+rVV10 with spin–orbit coupling": 0.73}}], "agreement_of_the_methods": "HSE06, r²SCAN+rVV10 and rev-vdW-DF2 agree on the sign of the formation energy from the elements, and span 0.54 eV, or 9% of the largest. HSE06, screened hybrid, r²SCAN+rVV10 and rev-vdW-DF2 agree on its charge at mid-gap. From the vacuum, the 4 functionals' (+2/+1) levels span 0.14 eV, or 4% of HSE06's gap. From the vacuum, the 4 functionals' (+1/0) levels span 0.17 eV, or 4% of HSE06's gap. From the vacuum, the 4 functionals' (0/-1) levels span 0.49 eV, or 12% of HSE06's gap. From the vacuum, the 4 functionals' (-1/-2) levels span 0.27 eV, or 7% of HSE06's gap.", "states": [{"charge": 2, "method": "HSE06", "net_spin_μB": 2, "structure": "One Sn lies 0.82 Å outwards and 0.87 Å sideways from a site of Sn, with 2 O at 2.08 and 2.11 Å and 1 Sn at 3.01 Å. One O lies 0.18 Å along the normal and 0.87 Å sideways from a site of O, with 3 Sn at 2.07, 2.10 and 2.34 Å. From it, that site's other neighbours are 1 Sn at 3.26 Å. One Sn lies 0.65 Å beyond the sheet's outer plane of atoms, with 1 O at 2.07 Å and 3 Sn at 3.01, 3.14 and 3.24 Å. A site of O is empty, and around it Sn–Sn is 3.77, 4.34 and 4.89 Å, against 3.54 and 3.78 Å in the perfect sheet. Of the host's atoms, these have drawn apart: O–Sn from 2.22 to 2.78 Å, O–Sn from 2.22 to 3.18 Å and O–Sn from 2.22 to 3.56 Å. The sheet bends by 0.6 Å across the cell.", "largest_moments_μB": ["Sn 0.61", "Sn 0.39", "Sn 0.38", "Sn 0.12", "Sn 0.09", "O 0.06"], "Bader_charges_e": ["Sn +1.05", "O -1.34", "Sn +0.56"], "one_electron_levels_in_the_gap_eV": {"HSE06": ["0.58: up, filled, 81% on Sn, 19% on O", "0.83: up, filled, 80% on Sn, 20% on O", "3.24: up, empty, 72% on Sn, 28% on O", "3.32: up, empty, 72% on Sn, 28% on O", "3.58 (×2): up, empty, 73% on Sn, 27% on O", "3.68: up, empty, 73% on Sn, 27% on O", "3.90: up, empty, 71% on Sn, 29% on O", "1.82: down, empty, 84% on Sn, 16% on O", "2.05: down, empty, 82% on Sn, 18% on O", "3.37: down, empty, 70% on Sn, 30% on O", "3.51: down, empty, 72% on Sn, 28% on O", "3.66: down, empty, 71% on Sn, 29% on O", "3.70: down, empty, 73% on Sn, 27% on O"], "r²SCAN+rVV10 with spin–orbit coupling": ["0.38: filled", "0.60: filled", "1.27: empty", "1.48: empty", "2.60: empty", "2.74: empty", "2.77: empty", "2.87: empty", "2.94: empty", "3.02 (×2): empty", "3.13 (×2): empty", "3.32 (×2): empty"]}, "charge_correction_eV": 3.05, "nearest_atoms": ["Sn 1.15 1.18 -2.37", "O 0.03 -0.93 0.06", "Sn -0.74 -1.10 -1.86", "O 2.41 0.68 -0.76", "Sn 2.27 -1.01 0.73", "Sn -1.18 2.32 0.58", "O 0.21 2.41 -0.98", "Sn -1.00 -1.90 1.60", "O 2.35 -2.87 -0.23", "O -2.97 2.12 -0.59", "Sn 0.78 -3.87 -1.12", "O -0.74 -3.66 0.36", "Sn -3.42 0.53 -1.88", "O -2.81 -1.95 0.60", "Sn 2.44 2.40 0.68", "Sn -2.92 -3.50 -0.80"], "next_states_found": [{"higher_by_eV": {"HSE06": 0.15}, "net_spin_μB": 0, "structure": "One Sn lies 1.10 Å outwards and 1.17 Å sideways from a site of Sn, with 3 O at 2.11 and 2.15 (×2) Å and 1 Sn at 3.08 Å. One O lies 1.05 Å along the normal and 0.57 Å sideways from a site of O, with 4 Sn at 2.11, 2.15, 2.34 and 2.43 Å. From it, that site's other neighbours are 1 Sn at 3.71 Å. One O lies 1.09 Å along the normal and 0.53 Å sideways from a site of O, with 3 Sn at 2.10, 2.14 and 2.32 Å. From it, that site's other neighbours are 2 Sn at 2.50 and 3.69 Å. One Sn lies 0.88 Å along the normal and 0.53 Å sideways from a site of O, with 2 O at 2.10 Å and 4 Sn at 3.08 (×2) and 3.12 (×2) Å. The sheet bends by 0.7 Å across the cell."}]}, {"charge": 1, "method": "HSE06", "net_spin_μB": 1, "structure": "One Sn lies 0.82 Å outwards and 0.96 Å sideways from a site of Sn, with 2 O at 2.16 and 2.18 Å and 1 Sn at 2.90 Å. One O lies 0.41 Å along the normal and 0.89 Å sideways from a site of O, with 3 Sn at 2.09, 2.11 and 2.24 Å. From it, that site's other neighbours are 1 Sn at 3.32 Å. One Sn lies 0.43 Å beyond the sheet's outer plane of atoms, with 1 O at 2.11 Å and 3 Sn at 2.90, 3.03 and 3.27 Å. A site of O is empty, and around it Sn–Sn is 3.82, 4.44 and 4.97 Å, against 3.54 and 3.78 Å in the perfect sheet. Of the host's atoms, these have drawn apart: O–Sn from 2.22 to 3.12 Å and O–Sn from 2.22 to 3.64 Å. The sheet bends by 0.5 Å across the cell.", "largest_moments_μB": ["Sn 0.40", "Sn 0.15", "Sn 0.14", "Sn 0.07"], "Bader_charges_e": ["Sn +0.84", "O -1.34", "Sn +0.31"], "one_electron_levels_in_the_gap_eV": {"HSE06": ["0.98: up, filled, 84% on Sn, 16% on O", "1.12: up, filled, 81% on Sn, 19% on O", "3.22: up, empty, 73% on Sn, 27% on O", "3.45: up, empty, 73% on Sn, 27% on O", "3.62: up, empty, 74% on Sn, 26% on O", "3.75: up, empty, 73% on Sn, 27% on O", "3.80: up, empty, 72% on Sn, 28% on O", "3.95: up, empty, 70% on Sn, 30% on O", "1.17: down, filled, 84% on Sn, 16% on O", "2.18: down, empty, 81% on Sn, 19% on O", "3.29: down, empty, 73% on Sn, 27% on O", "3.50: down, empty, 73% on Sn, 27% on O", "3.67: down, empty, 73% on Sn, 27% on O", "3.84: down, empty, 72% on Sn, 28% on O"], "r²SCAN+rVV10 with spin–orbit coupling": ["0.81: filled", "0.91: filled", "0.97: filled", "1.67: empty", "2.65: empty", "2.71: empty", "2.87: empty", "2.91: empty", "3.03: empty", "3.08: empty", "3.20: empty", "3.26 (×2): empty", "3.29: empty", "3.37: empty"]}, "charge_correction_eV": 0.77, "nearest_atoms": ["Sn 1.26 1.12 -2.27", "O 0.01 -0.95 0.34", "Sn -0.73 -0.89 -1.63", "Sn 2.17 -1.13 0.87", "O 2.43 0.51 -0.56", "Sn -1.24 2.24 0.68", "O 0.36 2.34 -0.69", "Sn -1.10 -2.08 1.71", "O 2.27 -2.90 -0.26", "O -3.00 2.07 -0.54", "Sn 0.68 -3.81 -1.22", "O -0.82 -3.70 0.30", "Sn -3.44 0.45 -1.87", "O -2.90 -2.06 0.71", "Sn 2.36 2.32 0.76"], "next_states_found": [{"higher_by_eV": {"HSE06": 0.61}, "net_spin_μB": 1, "structure": "One Sn lies 0.68 Å outwards and 0.80 Å sideways from a site of Sn, with 3 O at 2.12 Å and 1 Sn at 3.16 Å. One Sn lies 0.19 Å along the normal and 0.53 Å sideways from a site of O, with 2 O at 2.20 Å and 4 Sn at 2.97 (×3) and 3.16 Å. Those two sites are 2.22 Å apart. Of the host's atoms, these have drawn apart: O–Sn from 2.22 to 3.61 Å and O–Sn from 2.22 to 3.62 Å. The sheet bends by 0.6 Å across the cell."}]}, {"charge": 0, "method": "HSE06", "net_spin_μB": 0, "structure": "One Sn lies 0.70 Å outwards and 0.97 Å sideways from a site of Sn, with 2 O at 2.17 and 2.20 Å and 1 Sn at 2.87 Å. One O lies 0.61 Å along the normal and 0.89 Å sideways from a site of O, with 3 Sn at 2.08 and 2.17 (×2) Å. From it, that site's other neighbours are 1 Sn at 3.36 Å. One Sn lies 1.38 Å along the normal and 1.16 Å sideways from a site of O, with 1 O at 2.16 Å and 4 Sn at 2.87, 3.00, 3.21 and 3.29 Å. From it, that site's other neighbours are 1 Sn at 3.54 Å. Of the host's atoms, these have drawn apart: O–Sn from 2.22 to 3.16 Å and O–Sn from 2.22 to 3.64 Å. The sheet bends by 0.6 Å across the cell.", "Bader_charges_e": ["Sn +0.77", "O -1.34", "Sn +0.07"], "one_electron_levels_in_the_gap_eV": {"HSE06": ["0.12: filled, 60% on Sn, 40% on O", "1.17: filled, 84% on Sn, 16% on O", "1.25: filled, 82% on Sn, 18% on O", "3.21: empty, 78% on Sn, 22% on O", "3.46: empty, 75% on Sn, 25% on O", "3.68: empty, 74% on Sn, 26% on O", "3.89: empty, 73% on Sn, 27% on O"], "r²SCAN+rVV10 with spin–orbit coupling": ["0.12 (×2): filled", "0.95 (×2): filled", "1.10 (×2): filled", "2.69 (×2): empty", "2.89 (×2): empty", "3.12 (×2): empty", "3.33 (×2): empty"]}, "nearest_atoms": ["Sn 1.21 1.30 -2.18", "O -0.08 -0.68 0.56", "Sn -0.91 -0.49 -1.43", "Sn -1.40 2.20 0.23", "Sn 2.04 -0.93 0.96", "O 2.40 0.66 -0.47", "O 2.10 -2.64 -0.26", "Sn -1.25 -1.82 1.84", "O 0.61 2.69 -0.58", "Sn 0.46 -3.48 -1.22", "O -0.99 -3.40 0.37", "O -3.52 2.43 -0.78", "O -3.03 -1.75 0.79", "Sn -3.65 0.62 -1.91", "Sn 2.36 2.60 0.77", "Sn 4.48 0.64 -1.34"], "next_states_found": [{"higher_by_eV": {"HSE06": 0.14}, "net_spin_μB": 0, "structure": "One O lies 1.09 Å along the normal and 0.81 Å sideways from a site of O, with 3 Sn at 2.05, 2.10 and 2.13 Å. From it, that site's other neighbours are 1 Sn at 3.90 Å. One Sn lies 0.70 Å outwards and 0.60 Å sideways from a site of Sn, with 2 O at 2.12 and 2.18 Å and 1 Sn at 2.86 Å. One O lies 1.03 Å along the normal and 0.81 Å sideways from a site of O, with 3 Sn at 2.05, 2.10 and 2.13 Å. One Sn lies 0.24 Å along the normal and 0.28 Å sideways from a site of O, with 1 O at 2.32 Å and 4 Sn at 2.86, 2.94, 2.97 and 3.05 Å. Of the host's atoms, these have drawn apart: O–Sn from 2.22 to 3.30 Å and O–Sn from 2.22 to 3.48 Å. The sheet bends by 0.2 Å across the cell."}, {"higher_by_eV": {"HSE06": 0.52}, "net_spin_μB": 2, "structure": "One O lies 0.89 Å along the normal and 0.67 Å sideways from a site of O, with 3 Sn at 2.06, 2.10 and 2.14 Å. From it, that site's other neighbours are 1 Sn at 3.68 Å. One O lies 0.88 Å along the normal and 0.74 Å sideways from a site of O, with 3 Sn at 2.04, 2.10 and 2.17 Å. From it, that site's other neighbours are 1 Sn at 3.65 Å. One Sn lies 0.87 Å outwards and 0.69 Å sideways from a site of Sn, with 2 O at 2.10 and 2.15 Å and 1 Sn at 2.91 Å. One O lies 1.06 Å along the normal and 0.76 Å sideways from a site of O, with 3 Sn at 2.10 (×2) and 2.15 Å. From it, that site's other neighbours are 1 Sn at 3.78 Å. One O lies 0.80 Å along the normal and 0.59 Å sideways from a site of O, with 3 Sn at 2.06, 2.11 and 2.17 Å. One Sn lies 0.41 Å along the normal and 0.25 Å sideways from a site of O, with 4 Sn at 2.91, 2.95 and 3.00 (×2) Å. The sheet bends by 0.2 Å across the cell."}]}, {"charge": -1, "method": "HSE06", "net_spin_μB": 1, "structure": "One O lies 1.00 Å along the normal and 0.75 Å sideways from a site of O, with 3 Sn at 2.07, 2.09 and 2.13 Å. From it, that site's other neighbours are 1 Sn at 3.89 Å. One O lies 0.92 Å along the normal and 0.70 Å sideways from a site of O, with 3 Sn at 2.09, 2.11 and 2.13 Å. From it, that site's other neighbours are 1 Sn at 3.72 Å. One O lies 0.91 Å along the normal and 0.69 Å sideways from a site of O, with 3 Sn at 2.09, 2.11 and 2.13 Å. From it, that site's other neighbours are 1 Sn at 3.71 Å. One O lies 1.00 Å along the normal and 0.75 Å sideways from a site of O, with 3 Sn at 2.07, 2.09 and 2.13 Å. From it, that site's other neighbours are 1 Sn at 3.88 Å. One Sn lies 0.29 Å along the normal from a site of O, with 4 Sn at 2.89 (×2) and 2.95 (×2) Å. The sheet bends by 0.2 Å across the cell.", "largest_moments_μB": ["Sn 0.34", "Sn 0.19", "Sn 0.18", "O 0.05"], "Bader_charges_e": ["O -1.35", "O -1.35", "O -1.35", "O -1.35", "Sn -0.32"], "one_electron_levels_in_the_gap_eV": {"HSE06": ["0.91: up, filled, 82% on Sn, 18% on O", "1.02: up, filled, 87% on Sn, 12% on O", "1.14: up, filled, 79% on Sn, 21% on O", "3.43: up, empty, 74% on Sn, 26% on O", "3.66 (×2): up, empty, 74% on Sn, 26% on O", "3.79: up, empty, 77% on Sn, 23% on O", "3.97 (×2): up, empty, 71% on Sn, 29% on O", "1.15: down, filled, 82% on Sn, 18% on O", "1.28: down, filled, 88% on Sn, 12% on O", "2.15: down, empty, 80% on Sn, 20% on O", "3.46: down, empty, 74% on Sn, 26% on O", "3.70: down, empty, 73% on Sn, 27% on O", "3.74: down, empty, 74% on Sn, 26% on O", "3.82: down, empty, 76% on Sn, 24% on O"], "r²SCAN+rVV10 with spin–orbit coupling": ["0.06 (×2): filled", "0.81: filled", "0.87: filled", "1.04 (×2): filled", "1.12: filled", "1.74: empty", "2.89: empty", "2.92: empty", "3.11: empty", "3.14: empty", "3.18: empty", "3.22: empty", "3.26 (×2): empty"]}, "charge_correction_eV": 0.69, "nearest_atoms": ["O 1.90 -2.64 1.02", "O 2.58 1.78 -1.00", "O -2.57 -1.78 -0.98", "O -1.90 2.64 1.02", "Sn 0.00 0.00 -0.32", "Sn 1.74 -3.57 -0.84", "Sn -1.74 3.57 -0.85", "Sn 3.62 1.65 0.81", "Sn -3.62 -1.65 0.82", "Sn -0.01 -2.17 1.68", "Sn 0.01 2.17 1.67", "Sn 2.42 -0.12 -1.89", "Sn -2.43 0.12 -1.89", "Sn 3.93 -2.05 1.25", "Sn -3.93 2.05 1.25", "Sn 2.03 3.82 -1.27", "Sn -2.03 -3.82 -1.27", "O -0.46 -3.67 0.20", "O 0.46 3.67 0.18", "O -3.79 0.52 -0.24", "O 3.78 -0.51 -0.24", "O 3.90 -3.80 -0.08", "O -3.91 3.80 -0.09", "O 3.79 3.82 0.06", "O -3.79 -3.82 0.07", "O -1.67 5.51 0.00", "O 1.66 -5.51 0.01", "O 5.56 1.66 -0.04", "O -5.56 -1.66 -0.04"], "next_states_found": [{"higher_by_eV": {"HSE06": 0.05}, "net_spin_μB": 1, "structure": "One Sn lies 0.82 Å outwards and 0.90 Å sideways from a site of Sn, with 2 O at 2.11 and 2.16 Å and 1 Sn at 2.91 Å. From it, that site's other neighbours are 1 O at 3.93 Å. One O lies 0.78 Å along the normal and 1.09 Å sideways from a site of O, with 3 Sn at 2.08, 2.11 and 2.16 Å. From it, that site's other neighbours are 1 Sn at 3.72 Å. One O lies 0.84 Å along the normal and 0.75 Å sideways from a site of O, with 3 Sn at 2.07, 2.09 and 2.12 Å. From it, that site's other neighbours are 1 Sn at 3.54 Å. One Sn lies 0.78 Å outwards and 0.67 Å sideways from a site of Sn, with 2 O at 2.07 and 2.19 Å and 1 Sn at 2.93 Å. One O lies 0.82 Å along the normal and 0.58 Å sideways from a site of O, with 3 Sn at 2.08, 2.10 and 2.12 Å. One O lies 1.09 Å along the normal and 0.96 Å sideways from a site of O, with 3 Sn at 2.08 (×2) and 2.14 Å. From it, that site's other neighbours are 1 Sn at 3.67 Å. One Sn lies 0.75 Å along the normal and 0.20 Å sideways from a site of O, with 4 Sn at 2.91 (×2), 2.93 and 2.97 Å. Of the host's atoms, these have drawn apart: O–Sn from 2.22 to 2.82 Å. The sheet bends by 0.2 Å across the cell."}, {"higher_by_eV": {"HSE06": 0.7}, "net_spin_μB": 1, "structure": "One Sn lies 0.67 Å outwards and 0.92 Å sideways from a site of Sn, with 2 O at 2.19 Å and 1 Sn at 2.87 Å. One O lies 0.82 Å along the normal and 0.90 Å sideways from a site of O, with 3 Sn at 2.07, 2.13 and 2.22 Å. From it, that site's other neighbours are 1 Sn at 3.23 Å. One O lies 0.87 Å along the normal and 0.70 Å sideways from a site of O, with 3 Sn at 2.07, 2.10 and 2.12 Å. From it, that site's other neighbours are 1 Sn at 3.22 Å. One O lies 0.45 Å along the normal and 0.80 Å sideways from a site of O, with 3 Sn at 2.10, 2.12 and 2.16 Å. From it, that site's other neighbours are 1 Sn at 3.50 Å. One Sn lies 1.18 Å along the normal and 1.06 Å sideways from a site of O, with 1 O at 2.22 Å and 4 Sn at 2.87, 2.98, 3.00 and 3.23 Å. From it, that site's other neighbours are 1 Sn at 3.56 Å. Of the host's atoms, these have drawn apart: O–Sn from 2.22 to 2.72 Å, O–Sn from 2.22 to 2.78 Å, O–Sn from 2.22 to 3.25 Å and O–Sn from 2.22 to 3.77 Å. The sheet bends by 0.7 Å across the cell."}]}, {"charge": -2, "method": "HSE06", "net_spin_μB": 0, "structure": "One O lies 1.02 Å along the normal and 0.82 Å sideways from a site of O, with 3 Sn at 2.08 and 2.12 (×2) Å. From it, that site's other neighbours are 1 Sn at 3.89 Å. One O lies 1.02 Å along the normal and 0.81 Å sideways from a site of O, with 3 Sn at 2.08 and 2.12 (×2) Å. From it, that site's other neighbours are 1 Sn at 3.88 Å. One O lies 1.02 Å along the normal and 0.81 Å sideways from a site of O, with 3 Sn at 2.08 and 2.12 (×2) Å. From it, that site's other neighbours are 1 Sn at 3.89 Å. One O lies 1.02 Å along the normal and 0.82 Å sideways from a site of O, with 3 Sn at 2.08 and 2.12 (×2) Å. From it, that site's other neighbours are 1 Sn at 3.88 Å. One Sn lies on a site of O, with 4 Sn at 2.87 Å. The sheet bends by 0.2 Å across the cell.", "Bader_charges_e": ["O -1.35", "O -1.35", "O -1.35", "O -1.35", "Sn -0.50"], "one_electron_levels_in_the_gap_eV": {"HSE06": ["0.02 (×2): filled, 60% on Sn, 40% on O", "0.07: filled, 61% on Sn, 39% on O", "1.39 (×2): filled, 83% on Sn, 17% on O", "1.43: filled, 89% on Sn, 11% on O", "3.48: empty, 75% on Sn, 25% on O", "3.77 (×2): empty, 74% on Sn, 26% on O"], "r²SCAN+rVV10 with spin–orbit coupling": ["0.02 (×2): filled", "0.05 (×4): filled", "0.11 (×2): filled", "1.20 (×2): filled", "1.33 (×2): filled", "1.36 (×2): filled", "2.97 (×2): empty", "3.23 (×2): empty", "3.27 (×2): empty"]}, "charge_correction_eV": 2.92, "nearest_atoms": ["O 1.88 -2.71 1.07", "O 2.70 1.88 -1.05", "O -2.70 -1.88 -1.06", "O -1.88 2.71 1.06", "Sn 0.00 0.00 0.02", "Sn 1.66 -3.56 -0.81", "Sn -3.55 -1.66 0.82", "Sn 3.56 1.66 0.83", "Sn -1.66 3.57 -0.83", "Sn 2.06 3.88 -1.26", "Sn -2.05 -3.88 -1.25", "Sn -3.88 2.06 1.25", "Sn 3.88 -2.06 1.27", "Sn -0.07 -2.26 1.78", "Sn 0.07 2.27 1.77", "Sn 2.25 -0.07 -1.76", "Sn -2.25 0.07 -1.76", "O 3.75 -0.47 -0.18", "O -3.75 0.47 -0.20", "O 0.47 3.76 0.19", "O -0.46 -3.76 0.20", "O 3.91 -3.78 -0.08", "O -3.91 3.79 -0.10", "O 3.78 3.91 0.09", "O -3.78 -3.91 0.09", "O -5.53 -1.70 0.03", "O 1.70 -5.54 -0.02", "O -1.70 5.54 -0.03", "O 5.53 1.70 0.03", "Sn -3.71 5.57 1.15"], "next_states_found": [{"higher_by_eV": {"HSE06": 0.05}, "net_spin_μB": 0, "structure": "One O lies 0.68 Å along the normal and 1.00 Å sideways from a site of O, with 3 Sn at 2.08, 2.10 and 2.19 Å. From it, that site's other neighbours are 1 Sn at 3.68 Å. One O lies 0.93 Å along the normal and 0.72 Å sideways from a site of O, with 3 Sn at 2.08 and 2.10 (×2) Å. From it, that site's other neighbours are 1 Sn at 4.03 Å. One O lies 0.86 Å along the normal and 0.73 Å sideways from a site of O, with 3 Sn at 2.08 (×2) and 2.12 Å. From it, that site's other neighbours are 1 Sn at 3.53 Å. One O lies 1.01 Å along the normal and 0.76 Å sideways from a site of O, with 3 Sn at 2.08 and 2.10 (×2) Å. From it, that site's other neighbours are 1 Sn at 3.89 Å. One O lies 1.03 Å along the normal and 0.91 Å sideways from a site of O, with 3 Sn at 2.07, 2.11 and 2.13 Å. From it, that site's other neighbours are 1 Sn at 3.82 Å. One Sn lies 0.29 Å along the normal and 0.10 Å sideways from a site of O, with 4 Sn at 2.84 and 2.87 (×3) Å. Of the host's atoms, these have drawn apart: O–Sn from 2.22 to 2.80 Å. The sheet bends by 0.2 Å across the cell."}, {"higher_by_eV": {"HSE06": 0.05}, "net_spin_μB": 0, "structure": "One Sn lies 0.64 Å outwards and 0.67 Å sideways from a site of Sn, with 2 O at 2.14 and 2.18 Å and 1 Sn at 2.87 Å. One O lies 0.77 Å along the normal and 1.07 Å sideways from a site of O, with 3 Sn at 2.09 (×2) and 2.18 Å. From it, that site's other neighbours are 1 Sn at 3.83 Å. One O lies 0.90 Å along the normal and 0.69 Å sideways from a site of O, with 3 Sn at 2.08 and 2.10 (×2) Å. One O lies 0.86 Å along the normal and 0.79 Å sideways from a site of O, with 3 Sn at 2.08 (×2) and 2.11 Å. From it, that site's other neighbours are 1 Sn at 3.64 Å. One O lies 1.04 Å along the normal and 0.77 Å sideways from a site of O, with 3 Sn at 2.07 and 2.12 (×2) Å. From it, that site's other neighbours are 1 Sn at 3.92 Å. One O lies 1.01 Å along the normal and 0.89 Å sideways from a site of O, with 3 Sn at 2.07, 2.11 and 2.13 Å. From it, that site's other neighbours are 1 Sn at 3.77 Å. One Sn lies 0.33 Å along the normal and 0.18 Å sideways from a site of O, with 4 Sn at 2.87 (×3) and 2.89 Å. Of the host's atoms, these have drawn apart: O–Sn from 2.22 to 2.78 Å and O–Sn from 2.22 to 3.15 Å. The sheet bends by 0.3 Å across the cell."}]}], "lowest_neutral_shapes_of_the_search": [{"method": "r²SCAN+rVV10, roughly, in the small cell", "above_the_lowest_eV": 0.0, "net_spin_μB": 0, "structure": "One Sn lies 0.68 Å outwards and 1.02 Å sideways from a site of Sn, with 2 O at 2.17 and 2.21 Å and 2 Sn at 2.86 and 3.33 Å. One O lies 0.63 Å along the normal and 0.88 Å sideways from a site of O, with 3 Sn at 2.08, 2.14 and 2.21 Å. From it, that site's other neighbours are 3 O at 2.88, 2.94 and 3.05 Å and 1 Sn at 3.36 Å. One Sn lies 1.33 Å along the normal and 1.10 Å sideways from a site of O, with 1 O at 2.14 Å and 4 Sn at 2.86, 2.97, 3.20 and 3.25 Å. From it, that site's other neighbours are 3 O at 3.24, 3.57 and 3.98 Å and 1 Sn at 3.51 Å. Of the host's atoms, these have drawn apart: O–Sn from 2.21 to 2.92 Å and O–Sn from 2.21 to 3.56 Å. The sheet bends by 0.5 Å across the cell."}, {"method": "r²SCAN+rVV10, roughly, in the small cell", "above_the_lowest_eV": 0.04, "net_spin_μB": 0, "structure": "One Sn lies 0.79 Å outwards and 0.74 Å sideways from a site of Sn, with 2 O at 2.10 and 2.12 Å and 1 Sn at 2.96 Å. From it, that site's other neighbours are 1 O at 3.55 Å. One O lies 0.92 Å along the normal and 1.10 Å sideways from a site of O, with 3 Sn at 2.10, 2.12 and 2.14 Å. From it, that site's other neighbours are 2 O at 2.83 and 3.08 Å and 1 Sn at 4.01 Å. One O lies 0.77 Å along the normal and 0.78 Å sideways from a site of O, with 3 Sn at 2.06, 2.12 and 2.19 Å. From it, that site's other neighbours are 3 O at 2.66, 2.87 and 2.96 Å and 1 Sn at 3.43 Å. One O lies 0.81 Å along the normal and 0.65 Å sideways from a site of O, with 3 Sn at 2.06, 2.09 and 2.11 Å. From it, that site's other neighbours are 2 O at 2.56 and 2.65 Å and 1 Sn at 3.59 Å. One O lies 1.14 Å along the normal and 0.73 Å sideways from a site of O, with 3 Sn at 2.05, 2.10 and 2.14 Å. From it, that site's other neighbours are 3 O at 2.55, 2.68 and 3.01 Å and 1 Sn at 3.81 Å. One Sn lies 0.33 Å sideways from a site of O, with 1 O at 2.26 Å and 4 Sn at 2.91, 2.93, 2.96 and 3.00 Å. From it, that site's other neighbours are 1 O at 3.08 Å. Of the host's atoms, these have drawn apart: O–Sn from 2.21 to 2.74 Å, O–Sn from 2.21 to 2.90 Å and O–Sn from 2.21 to 3.13 Å. The sheet bends by 0.2 Å across the cell."}, {"method": "r²SCAN+rVV10, roughly, in the small cell", "above_the_lowest_eV": 0.07, "net_spin_μB": 0, "structure": "One Sn lies 0.78 Å outwards and 0.77 Å sideways from a site of Sn, with 2 O at 2.09 and 2.12 Å and 1 Sn at 2.95 Å. From it, that site's other neighbours are 1 O at 3.58 Å. One O lies 0.84 Å along the normal and 1.06 Å sideways from a site of O, with 3 Sn at 2.09 and 2.12 (×2) Å. From it, that site's other neighbours are 2 O at 2.84 and 3.03 Å and 1 Sn at 3.86 Å. One O lies 0.84 Å along the normal and 0.65 Å sideways from a site of O, with 3 Sn at 2.06, 2.10 and 2.12 Å. From it, that site's other neighbours are 3 O at 2.55, 2.66 and 2.93 Å and 1 Sn at 3.53 Å. One O lies 1.13 Å along the normal and 0.77 Å sideways from a site of O, with 3 Sn at 2.05, 2.10 and 2.15 Å. From it, that site's other neighbours are 3 O at 2.55, 2.67 and 3.03 Å and 1 Sn at 3.79 Å. One Sn lies 0.08 Å along the normal and 0.33 Å sideways from a site of O, with 1 O at 2.25 Å and 4 Sn at 2.90 (×2), 2.95 and 3.01 Å. From it, that site's other neighbours are 1 O at 3.08 Å. Of the host's atoms, these have drawn apart: O–Sn from 2.21 to 2.78 Å and O–Sn from 2.21 to 3.06 Å. The sheet bends by 0.2 Å across the cell."}, {"method": "r²SCAN+rVV10, roughly, in the small cell", "above_the_lowest_eV": 0.1, "net_spin_μB": 0, "structure": "One O lies 1.07 Å along the normal and 0.75 Å sideways from a site of O, with 3 Sn at 2.05, 2.10 and 2.15 Å. From it, that site's other neighbours are 3 O at 2.54, 2.69 and 3.04 Å and 1 Sn at 3.87 Å. One Sn lies 0.67 Å outwards and 0.64 Å sideways from a site of Sn, with 2 O at 2.14 and 2.19 Å and 1 Sn at 2.84 Å. One O lies 1.02 Å along the normal and 0.76 Å sideways from a site of O, with 3 Sn at 2.05, 2.10 and 2.14 Å. From it, that site's other neighbours are 3 O at 2.55, 2.67 and 3.04 Å. One Sn lies 0.27 Å along the normal and 0.28 Å sideways from a site of O, with 1 O at 2.33 Å and 4 Sn at 2.84, 2.91, 2.96 and 3.02 Å. From it, that site's other neighbours are 1 O at 3.00 Å. Of the host's atoms, these have drawn apart: O–Sn from 2.21 to 3.16 Å and O–Sn from 2.21 to 3.43 Å. The sheet bends by 0.2 Å across the cell."}], "the_same_neutral_atoms_as_another_defect": {"lower_by_eV": {"HSE06": 0.27, "r²SCAN+rVV10": 0.2}, "method": "HSE06", "net_spin_μB": 0, "structure": "One Sn lies 2.05 Å beyond the sheet's outer plane of atoms, with 3 Sn at 2.92, 2.96 and 3.14 Å. A site of O is empty, and around it Sn–Sn is 3.13, 3.43, 3.55, 3.58, 3.85 and 4.13 Å, against 3.54 and 3.78 Å in the perfect sheet. Of the host's atoms, these have drawn together: Sn–Sn from 3.54 to 3.13 Å. Of the host's atoms, these have drawn apart: O–Sn from 2.22 to 3.44 Å and O–Sn from 2.22 to 3.51 Å. The sheet bends by 0.3 Å across the cell."}, "run_times": ["r²SCAN+rVV10 single point in our DFT code (64 atoms): 26 s on 4 vCPUs (AMD EPYC).", "r²SCAN+rVV10 rough relaxations of the search, up to eight in turn, in our DFT code, 18 runs (64 atoms): 72 to 1,874 s each on 4 vCPUs (AMD EPYC, Intel Xeon).", "relaxations with a learned potential, and not DFT (64 atoms): 6 s on one shared H100.", "relaxations with the learned potential PET-MAD, and not DFT (64 atoms): 248 s on 16 vCPUs (AMD EPYC).", "r²SCAN+rVV10 single point in our DFT code, 7 runs (100 atoms): 32 to 85 s each on 16 vCPUs (AMD EPYC, Intel Xeon).", "r²SCAN+rVV10 relaxation in our DFT code, 14 runs (100 atoms): 60 to 305 s each on 16 vCPUs (AMD EPYC, Intel Xeon).", "HSE06 single point in our DFT code (100 atoms): 16 s on one H200.", "HSE06 relaxation in our DFT code, 20 runs (100 atoms): 12 to 35 s each on one H200.", "r²SCAN+rVV10 search for a lower electronic state in our DFT code, 10 runs (100 atoms): 81 to 254 s each on 16 vCPUs (AMD EPYC, Intel Xeon).", "HSE06 search for a lower electronic state in our DFT code, 6 runs (100 atoms): 26 to 33 s each on one H200.", "HSE06 search for a lower electronic state in our DFT code (100 atoms): 41 s on one H100.", "screened hybrid single point in our DFT code (100 atoms): 31 s on one H200.", "screened hybrid single point with a search for a lower electronic state in our DFT code, 5 runs (100 atoms): 39 to 105 s each on one H200.", "rev-vdW-DF2 single point in our DFT code (100 atoms): 28 s on 16 vCPUs (AMD EPYC).", "rev-vdW-DF2 relaxation with a search for a lower electronic state in our DFT code, 5 runs (100 atoms): 57 to 368 s each on 16 vCPUs (AMD EPYC, Intel Xeon).", "r²SCAN+rVV10 spin–orbit single point in our DFT code (100 atoms): 14 s on one H100.", "r²SCAN+rVV10 spin–orbit single point with a search for a lower electronic state in our DFT code, 5 runs (100 atoms): 10 to 29 s each on one H200.", "HSE06 search for a lower electronic state in our DFT code, 2 runs (100 atoms): 1,485 to 2,417 s each on 16 vCPUs (AMD EPYC, Intel Xeon)."]}